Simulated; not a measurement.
{"formula": "CaPaTaS6", "space_group": "P-31c", "property": "spin–orbit splittings at the band edges", "method": {"name": "r²SCAN with spin–orbit coupling", "program": "dft", "known_error": "In our tests on 11 semiconductors with no atom heavier than tellurium, r²SCAN's split-off energies were typically 5% under the measured ones (in Carrier and Wei, arXiv:cond-mat/0403409), while its gaps are usually too narrow, and its spin splittings have had only one test against measurement (Sakano et al., arXiv:1205.3005)."}, "notes": ["The bands, and so the gap, were made self-consistent with spin–orbit coupling, with no atom moved.", "The crystal has an inversion, which with time reversal keeps every level twofold, so no band's spins are split.", "Coordinates of k are in the reciprocal axes of the conventional cell.", "The remaining notes are on the crystal's structure and ground state.", "Few compounds of Pa have been made, so a missing competing phase is likelier than usual.", "The gap in r²SCAN+rVV10 is typically 20 to 30% too narrow, by our tests."], "structure": {"cell": {"a": 6.556, "c": 11.89}, "sites": [["Ca", "2b", 0, 0, 0], ["Pa", "2c", "1/3", "2/3", 0.25], ["Ta", "2d", "2/3", "1/3", 0.25], ["S", "12i", 0.0213, 0.3744, 0.6299]], "relaxed_in": "r²SCAN+rVV10", "starting_structure": "a calculated one from the Alexandria database"}, "values": {"r²SCAN_gap_without_the_coupling_eV": 1.73, "r²SCAN_gap_with_the_coupling_eV": 1.66, "valence_top_at": "Γ", "conduction_bottom_at": "near k = (0.46, 0.08, 0.5)", "valence_spin_splitting_meV": 0, "valence_spin_splitting_coefficient_α_eV_Å": 0, "conduction_spin_splitting_meV": 0, "conduction_spin_splitting_coefficient_α_eV_Å": 0}, "ground_state": {"method": "r²SCAN+rVV10", "program": "dft", "energy_above_hull_meV_per_atom": 43, "magnetic_order": "none"}, "notes_on_the_results": {"notes": ["Without the coupling, the valence edge at Γ has three levels within 3.0 meV. With it, the second pair of levels there lies 1.7 meV lower than the first, and the third 100 meV lower. The closest fit to one threefold level has a split-off energy of 99 meV. That doesn't count as a value, since without the coupling another level lies 517 meV lower, and the coupling here may be strong enough to mingle the two.", "Without the coupling, the conduction edge isn't a threefold level that lies clear of the other bands, so it gets no split-off energy."]}, "run_times": {"this_property": ["r²SCAN single point, 2 runs (18 atoms): 11 s (32 k-points) and 31 s (144 k-points) on 4 vCPUs (Intel Xeon).", "r²SCAN single point with band energies, 3 runs (18 atoms, 32 k-points): from 12 s (bands at 30 k-points) to 30 s (bands at 86 k-points) on 16 vCPUs (Intel Xeon), summing to 62 s.", "r²SCAN single point with band energies (18 atoms, 32 k-points, bands at 4 k-points): 20 s on 4 vCPUs (Intel Xeon).", "r²SCAN+SOC single point with band energies (18 atoms, 32 k-points, with a search for the band edges over many further k-points): 37 s on 16 vCPUs (Intel Xeon).", "Together these used 31 vCPU-minutes."]}}